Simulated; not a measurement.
{"formula": "K2Cr(CO3)(PO4)", "space_group": "P2_1/m", "property": "refractive index and optical absorption", "method": {"name": "r²SCAN+U by independent particles, moved to HSE06's gap, without excitons, local fields, phonons or spin–orbit coupling", "program": "dft", "known_error": "We have no test on magnets, and in our tests on 54 other crystals with direct gaps over 1.2 eV, it missed the refractive index measured below the gap by 3% on average."}, "notes": ["In a magnet one shift for all transitions is crude, and those within an ion's own shell, which colour many such crystals, are missing.", "The onsets share the error of HSE06's gap. In our tests on 44 magnetic insulators of 3d metals, HSE06 missed the measured gap, mostly an edge of absorption, by 0.7 eV on average, and was usually too wide.", "Coordinates of k are in the reciprocal axes of the conventional cell.", "The remaining notes are on the crystal's structure and ground state.", "In our tests on oxides, the gap in r²SCAN with a U missed measured ones by 0.5 eV on average, and was about as often too wide as too narrow.", "r²SCAN+U can choose the wrong magnetic order, or give one to a crystal that really has none."], "values": {"refractive_index_at_long_wavelengths": 1.6, "electronic_permittivity": 2.58, "refractive_index_at_589_nm": 1.62, "refractive_index_at_589_nm_by_polarisation": {"along b": 1.58, "nearly perpendicular to the bc plane": 1.61, "at 5° from c": 1.68}, "birefringence_at_long_wavelengths": 0.097, "birefringence_at_589_nm": 0.103, "abbe_number": 46, "onset_of_direct_absorption_at_1_per_μm_eV": 4.94, "onset_above_band_gap_eV": 0.21, "onset_of_direct_absorption_at_10_per_μm_eV": 5.53, "direct_absorption_at_589_nm_per_μm": 0, "efficiency_of_an_ideal_solar_cell_0.5_μm_thick_by_direct_absorption_percent": 0.0}, "structure": {"cell": {"a": 5.49, "b": 6.593, "c": 9.627, "beta": 91.24}, "sites": [["K", "4f", 0.2506, 0.0275, 0.2572], ["Cr", "2e", 0.2226, 0.25, 0.8576], ["C", "2e", 0.2635, 0.25, 0.6076], ["P", "2e", 0.7241, 0.25, 0.0667], ["O", "2e", 0.0552, 0.25, 0.6708], ["O", "2e", 0.288, 0.25, 0.4808], ["O", "2e", 0.4461, 0.25, 0.6984], ["O", "2e", 0.451, 0.25, 0.0213], ["O", "2e", 0.8886, 0.25, 0.9392], ["O", "4f", 0.2247, 0.5596, 0.8439]], "relaxed_in": "r²SCAN+U (U = 1 eV on Cr)", "starting_structure": "a calculated one from the Materials Project"}, "ground_state": {"method": "r²SCAN+U", "program": "dft", "energy_above_hull_meV_per_atom": 22, "magnetic_order": "antiferromagnetic"}, "notes_on_the_results": {"notes": ["Every transition is moved up by 1.55 eV, which makes the least direct gap 4.73 eV, as in HSE06. That is also its band gap.", "The transition across r²SCAN+U's least direct gap, at the zone-boundary point k = (0, 0, 0.5), is weak: its Kane energy 2|p|²/m is 0.03 eV, as a mean over polarisations. No transition at that point up to 3.0 eV higher has a mean Kane energy of 1 eV.", "Some polarisation reaches 1 per μm at 4.73 eV, and at 5.05 eV all of them do, a spread of 0.31 eV. The first polarisation lies along b and the last nearly perpendicular to the ab plane, 90° apart. In between, the strongest absorption falls back to 1.1 per μm, at 4.90 eV.", "Up to 12 eV, the mean ε₂, smoothed by 0.1 eV, has 6 peaks, of which the lowest in energy and the most prominent are 0.68 at 5.6 eV, 1.4 at 6.1 eV, 2.0 at 7.5 eV and 2.4 at 9.7 eV."]}, "run_times": {"this_property": ["HSE06 single point with band energies (24 atoms, 18 k-points, bands at 6 k-points, spin-polarised): 76 s on 16 vCPUs (Intel Xeon).", "r²SCAN+U single point with independent-particle optics (24 atoms, 120 k-points, 60-point k-mesh for the optics, 167 bands, k·p interpolation between the k-points, spin-polarised): 4.2 min on 16 vCPUs (Intel Xeon).", "r²SCAN+U single point with independent-particle optics (24 atoms, 120 k-points, 1 k-point for the optics, 49 empty bands, spin-polarised): 2.0 min on 16 vCPUs (Intel Xeon).", "Together these used 2.0 vCPU-hours."]}}